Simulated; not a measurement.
{"formula": "Li2RuO3", "space_group": "C2/c", "property": "effective masses", "method": {"name": "r²SCAN without spin–orbit coupling or phonons, as the bare bands' conductivity masses, averaged over each edge's carriers at 300 K", "program": "The DFT code and BoltzTraP2 26.3.1", "known_error": "We have no test on magnets, whose masses depend strongly on the functional."}, "notes": ["A carrier's mass is the harmonic mean over directions.", "The distance to the next band is the least at one k-point, among the states within 0.1 eV of the edge.", "The moments are held in their order, which a real crystal may have lost at 300 K. Another order, even of nearly the same energy, can halve or double a heavy mass.", "Values are capped at 50 mₑ. A heavier mass is only rough, and the interpolation's noise can make it far too light.", "Coordinates of k are in the reciprocal axes of the conventional cell.", "The remaining notes are on the crystal's structure and ground state.", "r²SCAN can choose the wrong magnetic order, or give one to a crystal that really has none."], "caution": "Some of these results are doubtful; see the notes after them.", "values": {"electron_mass_mₑ": 1.9, "electron_masses_by_direction_mₑ": {"along b": 0.74, "along a": 4.1, "normal to the ab plane": "over 50"}, "electron_density_of_states_mass_mₑ": 3.5, "effective_density_of_conduction_states_at_300_K_per_cm3": 1.6e+20, "conduction_bottom_at": "zone-boundary point k = (0, 1, 0)", "distance_to_the_next_conduction_band_of_its_spin_eV": 0.15, "hole_mass_mₑ": 1.2, "hole_masses_by_direction_mₑ": {"along b": 0.67, "along a": 1.1, "normal to the ab plane": 50}, "hole_density_of_states_mass_mₑ": 1.8, "effective_density_of_valence_states_at_300_K_per_cm3": 6e+19, "valence_top_at": "zone-boundary point k = (0, 1, 0)", "distance_to_the_next_valence_band_of_its_spin_eV": 0.38}, "structure": {"cell": {"a": 5.149, "b": 8.3, "c": 9.855, "beta": 99.3}, "sites": [["Li", "4c", 0.25, 0.25, 0], ["Li", "4e", 0, 0.583, 0.25], ["Li", "8f", 0.2279, 0.4163, 0.496], ["Ru", "4e", 0, 0.2306, 0.25], ["Ru", "4e", 0, 0.9341, 0.25], ["O", "8f", 0.1242, 0.0831, 0.1184], ["O", "8f", 0.1324, 0.4094, 0.1381], ["O", "8f", 0.1359, 0.2438, 0.6388]], "relaxed_in": "r²SCAN", "starting_structure": "a calculated one from the Open Quantum Materials Database"}, "ground_state": {"method": "r²SCAN", "program": "dft", "energy_above_hull_meV_per_atom": 0, "magnetic_order": "antiferromagnetic", "kind_of_order_is_decided_in_this_method": false}, "notes_on_the_results": {"notes": ["Electrons, whose edge lies at the zone-boundary point k = (0, 1, 0): 0.74 mₑ along b, 4.10 along a and 470 normal to the ab plane, with a harmonic mean of 1.87. Their density-of-states mass, with all bands and valleys, is 3.47 mₑ. At the edge's own wavevector, the next band of its spin lies 0.27 eV higher. Among the states within 0.1 eV of the edge, that vertical distance falls to about 0.15 eV.", "HSE06 puts the conduction bottom near k = (0.25, 1, 0.25), so the electrons' masses may differ from these.", "HSE06 puts the valence top near k = (0.42, 0.08, −0.42), so the holes' masses may differ from these.", "The gap of these bands, 0.12 eV, is well under HSE06's, 1.70, but HSE06 can overstate the gaps of such compounds, so either may be the nearer.", "The real crystal may be a metal, without these band edges.", "The remaining notes are on the crystal's structure and ground state.", "The magnetic order is undecided, since the lowest states are too close to rank with confidence.", "Without a U, the gap in r²SCAN of a compound with moments on an open d shell can be several times too narrow.", "The ground state leaves out spin–orbit coupling, which is strong on Ru, and can change or remove the moments, and with them the order and any gap."]}, "run_times": {"this_property": ["r²SCAN single point with band energies, 7 runs (24 atoms, 196 k-points, spin-polarised): from 19 s (bands at 58 k-points) to 92 s (bands at 320 k-points) on 16 vCPUs, summing to 4.7 min.", "BoltzTraP2, band interpolation and Boltzmann transport (24 atoms, 8 bands, 612 irreducible k-points): 31 s on 4 vCPUs (AMD EPYC).", "Together these used 77 vCPU-minutes."]}}